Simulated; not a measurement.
{"formula": "MnAu6Ga", "space_group": "C2/m", "property": "magnetocrystalline anisotropy and orbital moments", "method": {"name": "r²SCAN with spin–orbit coupling, in the projected form, by second variation, summed by tetrahedra", "program": "dft", "known_error": "On 20 ferromagnetic metals in our tests, given their measured structures and orders, it had the measured easy direction for 16 and the anisotropy constant within a factor of two for 10, but another order can reverse its sign. r²SCAN has no unique form for spins that can tilt. On 60 random magnets with small cells, in the DFT code but with smearing, older PAW data and coarser k-meshes, the spin–orbit part in its multicollinear form, which we trust less, differed from the projected form's by a median of 21%, and had the other sign for 6. In the projected form, second variation came within 10% of self-consistent runs for 56 of the 58 of those that had both."}, "notes": ["These values belong to the calculated collinear order, which may well not be the real one, and another order would have others.", "The anisotropy field is 2K/M, the magnetic hardness is √(K/μ₀M²), and the bound on the energy product is for a coercivity as large as that field.", "With so heavy an element, second variation can be a third off a self-consistent result.", "The anisotropy is for 0 K, and includes the dipolar energy. We haven't tested the orbital moments against measurements.", "An element's sites are numbered as they come in the structure.", "The remaining notes are on the crystal's structure and ground state.", "r²SCAN can give a metal moments that are too large, or that the real one lacks, and can choose the wrong order."], "caution": "The crystal's structure or ground state is in some doubt; see the notes after the results.", "structure": {"cell": {"a": 9.289, "b": 4.125, "c": 7.735, "beta": 112.06}, "sites": [["Mn", "2a", 0, 0, 0], ["Au", "4i", 0.2165, 0, 0.3637], ["Au", "4i", 0.2625, 0, 0.8805], ["Au", "4i", 0.4832, 0, 0.2626], ["Ga", "2c", 0, 0, 0.5]], "relaxed_in": "r²SCAN", "starting_structure": "a calculated one from the Alexandria database"}, "values": {"anisotropy_constant_MJ_per_m3": 0.24, "anisotropy_energy_meV_per_magnetic_atom": 0.21, "easy_axis": "b", "hard_axis": "[0.86 0 1]", "direction_is_clear_of_the_k_point_error": true, "anisotropy_field_T": 1.6, "magnetic_hardness_parameter": 1.45, "bound_on_the_energy_product_kJ_per_m3": 29, "spin_magnetisation_T": 0.38, "orbital_moments_μB": {"spins along b": {"Au1": 0.007, "Au2": 0.013, "Au3": 0.009}, "spins along [−0.78 0 1]": {"Au1": 0.008, "Au2": 0.012, "Au3": 0.007}}}, "ground_state": {"method": "r²SCAN", "program": "dft", "energy_above_hull_meV_per_atom": 36, "magnetic_order": "ferromagnetic", "kind_of_order_is_decided_in_this_method": false}, "notes_on_the_results": {"notes": ["Spin–orbit coupling is added to the collinear state by second variation. In r²SCAN the spin moments within atomic spheres are Mn 4.32 μB.", "The easiest direction is b. Spins along [−0.78 0 1] cost 0.208 meV per magnetic atom more, and along [0.86 0 1], the hardest, 0.725. The barrier between the first two is K = 0.242 MJ/m³, to within about 0.041 from the k-points and how they are summed.", "In meV per magnetic atom, the energy along [−0.78 0 1] less that along b is made of +0.214 from spin–orbit coupling in second variation with smearing, −0.030 from removing the smearing and +0.025 from the dipolar fields between the atoms (without a sample's shape). Half the change in each element's spin–orbit energy is Mn −0.025, Au +0.228, Ga −0.010. That splits what two elements cause together equally between them, and would add up to the first part if second order were exact.", "Orbital moments are means over a site's atoms, projected on orthogonalised (Löwdin) atomic orbitals, in second variation, and positive where parallel to the atom's spin.", "The dipolar part is summed over the spin density of the run without spin–orbit coupling. It leaves out each atom's field on itself, taking an atom to be all the points that lie nearest to it. With touching spheres as the atoms, it would be +0.024 meV per magnetic atom, in place of +0.025.", "In its projected form, r²SCAN sees the spin density only along the direction that is being tested, so a tilt of the spins away from that direction has no exchange field.", "The finest k-mesh has 2,304 points. The directions' energies are summed on it by tetrahedra, which have no smearing but converge more slowly with the k-mesh. The density, the spin and orbital moments and the elements' shares have a Gaussian smearing of 0.1 eV. The PAW data and the cutoff, of 528 eV, are the defaults of the DFT code.", "The remaining notes are on the crystal's structure and ground state.", "The magnetic order is undecided, since the lowest states are too close to rank with confidence."]}, "run_times": {"this_property": ["r²SCAN single point (8 atoms, 288 k-points, spin-polarised): 15 s on 8 vCPUs (Intel Xeon).", "NumPy and SciPy, dipolar sum over the spin density: 2 s on 8 vCPUs (Intel Xeon).", "r²SCAN single point with force-theorem magnetic anisotropy, continued from the converged state (8 atoms, 288 k-points, 2,304-point k-mesh for the non-self-consistent bands, spin-polarised): 2.2 min on 8 vCPUs (Intel Xeon).", "Together these used 20 vCPU-minutes."]}}